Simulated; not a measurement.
{"formula": "ScAgAu2Zn2", "space_group": "P-3m1", "property": "orbital make-up of the electronic states", "method": {"name": "r²SCAN, with Löwdin's projections of the states", "program": "our DFT code", "known_error": "In our tests on 61 crystals, our DFT code and VASP agreed within 0.05 eV on a centre and 1 point on a share nine times in ten, but another choice of orbitals often changes a share by 10 to 60% of itself, and typically moves a centre by 0.1 eV, or by 0.3 for an early metal's d and 0.7 for a metal's p."}, "notes": ["Our DFT code projects the states on free atoms' orbitals, made orthogonal by Löwdin's method, and our own script averages over energy, so counts and shares are approximate.", "A shell's centre is the mean energy of the middle 80% of its filled states, over all its element's atoms, and its marks are the means around their 10% and 90% points. Its count includes its share of the bonds, so a formally empty shell has one too.", "In our tests against measurement (in arXiv:1505.05245 and arXiv:2007.11150), r²SCAN put the d states of Zn and Cd 1.6 to 3.2 eV too high.", "Energies are from the Fermi level, and states are counted down to −12 eV, or −17 for Sc 3d and Zn 3d. A shell may have gaps between its marks, so its centre is a mean and needn't be a level. Weight in a distant band can pull a mark far out, and the centre too.", "Densities of states are of both spins, and are converged to about 5%, except beside narrow peaks and in dips. Those at the Fermi level are averaged over about 0.1 eV, so beside a steep edge they take in its tail.", "The d shell of Sc is wide enough to take in part of the neighbours' states, so its weight in the filled states and at the Fermi level can be too high.", "These states are calculated without spin–orbit coupling, which would split Au 5d."], "caution": "Some of these results are doubtful; see the notes after them.", "values": {"filled_shells": {"Sc 3d": {"electrons_per_atom": 2.0, "centre_eV": -2.36, "lower_mark_eV": -6.3, "upper_mark_eV": -0.2}, "Ag 4d": {"electrons_per_atom": 9.8, "centre_eV": -5.06, "lower_mark_eV": -6.4, "upper_mark_eV": -3.9}, "Au 5d": {"electrons_per_atom": 9.7, "centre_eV": -5.04, "lower_mark_eV": -6.7, "upper_mark_eV": -4.0}, "Zn 3d": {"electrons_per_atom": 10.0, "centre_eV": -7.59, "lower_mark_eV": -7.9, "upper_mark_eV": -6.5}}, "states_at_the_fermi_level_per_eV_per_atom": 0.4, "mean_states_per_eV_per_atom_in_ranges_from_the_fermi_level": {"−1.5 to 0 eV": 0.35, "−0.3 to 0 eV": 0.4, "0 to 0.3 eV": 0.42, "0 to 1.5 eV": 0.48}, "shares_at_the_fermi_level_percent": {"Sc 3d": 41, "Au 5d": 6, "Ag 4d": 2, "Zn 3d": 1, "the rest": 51}, "states_at_the_fermi_level_per_eV_per_atom_of_its_element": {"Sc 3d": 0.97, "Ag 4d": 0.051, "Au 5d": 0.067, "Zn 3d": 0.007}}, "structure": {"cell": {"a": 4.459, "c": 5.965}, "sites": [["Sc", "1a", 0, 0, 0], ["Ag", "1b", 0, 0, 0.5], ["Au", "2d", "1/3", "2/3", 0.2427], ["Zn", "2d", "1/3", "2/3", 0.7156]], "relaxed_in": "r²SCAN", "starting_structure": "a calculated one from the Alexandria database"}, "ground_state": {"method": "r²SCAN", "program": "our DFT code", "energy_above_hull_meV_per_atom": 21, "magnetic_order": "none"}, "notes_on_the_results": {"notes": ["Within 1.5 eV of the Fermi level the density of states, per eV and atom and averaged over about 0.1 eV, is highest (0.57) at +0.55 eV. Within 1.5 eV of the Fermi level it is lowest (0.30) at −0.55 eV.", "The rest of the states lies in shells that aren't named, such as most elements' outer s, or in no orbital, as between the atoms. At the Fermi level it is so large that the named shells are a poor description. Most metals' empty p shells aren't projected on, so their neighbours' counts and shares take in part of that weight."]}, "run_times": {"this_property": ["Our DFT code, r²SCAN single point with density of states (6 atoms, 486 k-points, 3,179-point k-mesh for the density of states): 18 s on 16 vCPUs (AMD EPYC)."]}}